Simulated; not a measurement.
{"formula": "Na3Li2ReO6", "space_group": "C2/m", "property": "electric field gradients and quadrupole couplings", "method": {"name": "r²SCAN", "program": "dft", "known_error": "In our tests on 74 crystals, 83 quadrupole couplings of various elements lay typically 10% from the measured ones, and within 25% four times in five, though small ones can be far off."}, "notes": ["The gradients are for atoms at rest. Vzz is the tensor's principal value of largest size. A coupling is the size of eQVzz/h, for the isotope's tabulated quadrupole moment Q (Stone, IAEA, INDC(NDS)-0833, 2021). A site's number counts its element's sites in the structure's order. The gradients are calculated with harder PAW data than usual, which can change the gradients at elements other than Re by about a tenth.", "Spin–orbit coupling is left out, which can move the gradients at and beside Re. In our tests it moved some heavy elements' by next to nothing, and Bi's in Bi₂Se₃ by over half.", "The remaining notes are on the crystal's structure and ground state.", "The gap in r²SCAN is typically 20 to 30% too narrow, by our tests."], "values": {"sites": {"Na1": {"Vzz_1e21_V_per_m2": -1.62, "asymmetry": 0.66, "isotope": "23Na", "quadrupole_coupling_size_MHz": 4.08, "highest_NQR_line_MHz": 2.18}, "Na2": {"Vzz_1e21_V_per_m2": -1.26, "asymmetry": 0.07, "isotope": "23Na", "quadrupole_coupling_size_MHz": 3.18, "highest_NQR_line_MHz": 1.59}, "Li": {"Vzz_1e21_V_per_m2": 0.042, "asymmetry": 0.33, "isotope": "7Li", "quadrupole_coupling_size_MHz": 0.041, "highest_NQR_line_MHz": 0.021}, "Re": {"Vzz_1e21_V_per_m2": -4.64, "asymmetry": 0.7, "Vzz_axis": "at 14° to its shortest bond (to O)", "isotope": "187Re", "quadrupole_coupling_size_MHz": 218, "highest_NQR_line_MHz": 60.5}, "O1": {"Vzz_1e21_V_per_m2": 1.45, "asymmetry": 0.16, "isotope": "17O", "quadrupole_coupling_size_MHz": 0.899, "highest_NQR_line_MHz": 0.268}, "O2": {"Vzz_1e21_V_per_m2": 2.14, "asymmetry": 0.29, "isotope": "17O", "quadrupole_coupling_size_MHz": 1.32, "highest_NQR_line_MHz": 0.39}}}, "structure": {"cell": {"a": 5.245, "b": 9.073, "c": 5.506, "beta": 108.42}, "sites": [["Na", "2a", 0, 0, 0], ["Na", "4g", 0, 0.3216, 0], ["Li", "4h", 0, 0.1663, 0.5], ["Re", "2d", 0, 0.5, 0.5], ["O", "4i", 0.2744, 0, 0.706], ["O", "8j", 0.2172, 0.3515, 0.705]], "relaxed_in": "r²SCAN", "starting_structure": "a calculated one, made by putting other elements into a structure from the Materials Project or the Crystallography Open Database and relaxing it with the learned potential PET-OMat"}, "ground_state": {"method": "r²SCAN", "program": "dft", "energy_above_hull_meV_per_atom": 11, "magnetic_order": "none"}, "notes_on_the_results": {"notes": ["By Löwdin's projections, Re's d orbitals hold 4.52 electrons, and dxy + dx²−y² − (dxz + dyz)/2 − dz² is 0.00, with z along the axis of Vzz. These counts move charge from anions to cations, so they compare only between sites with like neighbours, and to about 0.03 electron. A positive imbalance makes Vzz more positive, but uneven p orbitals, which aren't counted, often outweigh it."]}, "run_times": {"this_property": ["r²SCAN single point with electric field gradients (12 atoms, 288 k-points, 800 eV cutoff): 19 s on 4 vCPUs (AMD EPYC).", "r²SCAN single point (12 atoms, 288 k-points): 11 s on 4 vCPUs (AMD EPYC).", "Together these used 2.0 vCPU-minutes."]}}